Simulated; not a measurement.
{"step": "SiH2I2* → SiHI2* + H*", "face": "TaSi₂(10-12)", "about": "Part of a network of reactions for the thermal atomic layer deposition of TaSi2 on itself. The slab was cut from the crystal at rev-vdW-DF2's lattice (a = 4.800, c = 6.586 Å), and is 7.6 Å thick, with its lowest 52% of atoms held and Si outermost. In rev-vdW-DF2 it had the lowest surface energy of 24 endings of 6 low-index faces that aren't polar, each in its smallest cell, at chemical potentials midway between those of the film's equilibria with its two neighbouring solids. In rev-vdW-DF2's tests of this slab with Cl, CO and an adatom, a finer k-mesh than the energies' moved an energy of adsorption by up to 0.009 eV (0.6%), a wider cell (where the site was the same) by 0.01 eV (0.7%), and more held layers by 0.06 eV (3.8%), where the percentages are of those energies' mean size.", "method": "Plane-wave PAW DFT in our DFT code. rev-vdW-DF2 made the structures and vibrations, from starts that learned potentials proposed, and r²SCAN+rVV10, optB88-vdW and RPBE are single points on those structures. optB88-vdW is close kin to rev-vdW-DF2, so their agreement shows little, and RPBE has no dispersion, so it binds large fragments too weakly. A star marks what is adsorbed. Each fragment is alone in its cell on a clean face, where a film that grows is crowded and rough. Energies are electronic, with no zero-point energy unless they say so. The slab is Ta27Si60, with its lowest 45 atoms held, in a cell of 1.53 nm² by 25 Å, with a dipole correction. Its k-mesh is 2×2 shifted for structures and 3×3 shifted for energies, which are extrapolated from a Gaussian smearing of 0.2 eV. Each energy had a search for lower electronic states. rev-vdW-DF2's also tested for a magnet, and the other methods have spin only where it found one. Wavenumbers are with the slab held still, so by the reduced mass the stretch of a bond to one of its atoms is too low, by up to about half where that atom is much the lighter. Reactants and products are each at their lowest found, and apart, from runs that aren't among those timed here. For a metal complex that any cycle doses, a whole silane, H2, O2, O3 and N2O, that is only among the forms in which it lands from the gas. Free molecules and solids were relaxed in rev-vdW-DF2 too, in cells and meshes of their own, and each method has one cutoff for them and the slab. Atoms count as bonded within 1.22 times the sum of their covalent radii plus 0.1 Å, and hollows of different stacking aren't told apart.", "search": "The learned potential PET-MAD began 18 scans and 40 guesses with the bonds half made, and refined the lowest, which it also tried at 24 other places. Another learned potential climbed from 32 copies of the lowest tops. DFT tried 2 of the lowest paths, and a lower one may exist. Moves between sites and conformers are taken to be faster than the step. One calculator jumped between all these structures, which is the likely cause of any warning on its trajectory's energy.", "known_errors": ["Against 15 barriers of small molecules on Ru, Rh, Ir and NiAl, derived from measurements (three are those of functionals that match molecular beams, one of them RPBE), the mean absolute error was 0.41 eV (46% of the mean size) in rev-vdW-DF2, 0.50 (55%) in r²SCAN+rVV10, 0.35 (39%) in optB88-vdW and 0.16 (18%) in RPBE. On average rev-vdW-DF2 put the 7 from the gas 0.56 eV (77%) too low, the 5 splittings on the surface 0.29 eV (31%) too low and the 3 recombinations 0.28 eV (22%) too high. In rev-vdW-DF2, 29 differences between them of over 0.2 eV (0.87 on average) were 58% off, and 86% had the right sign. So rev-vdW-DF2 missed our pass mark (0.2 eV and 25%, with differences under 50% off and 85% right in sign). RPBE met it. Trends between faces are barely tested. No measured case had a halogen, a precursor or a large ligand, or was on Mo or a silicide.", "A random 162 steps were searched again on PET-MAD alone, about three times as hard and from another seed. In rev-vdW-DF2 its top was over 0.1 eV lower (about 14% of a typical barrier) in 24, and that much higher in 11. Only 10 of the lower ones were converged saddles that lead to the products, and those were at most 0.5 eV lower.", "As a test of the program alone, VASP made r²SCAN+rVV10 single points on the same structures for 1099 steps of smaller fragments without spin. Its barriers differed from our DFT code's by a mean 0.004 eV (0.6% of their mean size), and by at most 0.03."], "outcome": "In DFT a rough band between a minimum of the reactants and one of the products showed no saddle above both, so the top is the highest minimum on it.", "top_above_the_reactants_eV": {"rev-vdW-DF2": 0.02, "r²SCAN+rVV10": 0.01, "optB88-vdW": 0.16, "RPBE": -0.13, "range": "0.29 eV, of values near zero (0.15 eV without RPBE)"}, "top_above_the_free_molecule_eV": {"rev-vdW-DF2": -1.14, "r²SCAN+rVV10": -1.14, "optB88-vdW": -0.99, "RPBE": -0.07, "range": "1.07 eV, 128% of their mean size (0.15 eV without RPBE)", "signs": "agree"}, "reaction_energy_eV": {"rev-vdW-DF2": -0.46, "r²SCAN+rVV10": -0.51, "optB88-vdW": -0.41, "RPBE": -0.52, "range": "0.11 eV, 23% of their mean size (0.10 eV without RPBE)", "signs": "agree"}, "rates": {"about": "By transition-state theory, at kT/h over the highest in free energy of the top and the two sides, with no tunnelling, diffusion or count of equivalent paths. Where two fragments meet, a constant is per site, and is to be multiplied by both coverages. The adsorbate's atoms vibrate harmonically on a rigid slab, with imaginary modes and those under 50 cm⁻¹ raised to that, which understates the entropy of what is loosely bound.", "°C": [200, 300, 400], "forward": {"rev-vdW-DF2_zero_point_change_to_the_top_eV": -0.05, "rev-vdW-DF2_prefactor_over_the_top_at_300_°C_per_s": "4.4e+12", "log10_rate_constant_per_s": {"rev-vdW-DF2": [12.9, 12.9, 12.9], "r²SCAN+rVV10": [13.0, 13.0, 13.0], "optB88-vdW": [11.4, 11.7, 11.9], "RPBE": [13.0, 13.1, 13.1], "range": [1.6, 1.4, 1.2], "range_without_RPBE": [1.6, 1.3, 1.1]}}, "backward": {"rev-vdW-DF2_zero_point_change_to_the_top_eV": -0.02, "rev-vdW-DF2_prefactor_over_the_top_at_300_°C_per_s": "8.1e+12", "log10_rate_constant_per_s": {"rev-vdW-DF2": [7.9, 8.9, 9.5], "r²SCAN+rVV10": [7.6, 8.6, 9.3], "optB88-vdW": [7.1, 8.2, 8.9], "RPBE": [7.4, 8.6, 9.4], "range": [0.8, 0.7, 0.6], "range_without_RPBE": [0.8, 0.7, 0.6]}}, "from_the_gas": {"about": "Of an ideal gas that is trapped at every collision, and then either leaves or takes this step, on 15 sites a nm².", "collisions_per_site_and_s_at_10_Pa": [4800.0, 4400.0, 4000.0], "log10_chance_per_collision": {"rev-vdW-DF2": [0.0, 0.0, 0.0], "r²SCAN+rVV10": [0.0, 0.0, 0.0], "optB88-vdW": [0.0, 0.0, 0.0], "RPBE": [-5.0, -4.6, -4.3], "range": [5.0, 4.6, 4.3], "range_without_RPBE": [0.0, 0.0, 0.0]}}}, "in_rev-vdW-DF2": {"apart": {"SiH2I2*": "I to 1 Si and 1 Ta; Si to 1 Si; I to 1 Ta", "H*": "H to 1 Si and 1 Ta", "SiHI2*": "Si to 1 Ta; I to 1 Si and 1 Ta"}, "along_the_path": {"before": {"eV_against_the_top_on_the_structures_mesh": 0.0, "parting_Si2–H4_Å": 1.79, "bonded": "Si to 1 Si and 2 Ta; H to 1 Ta (×2)"}, "top": {"eV_against_the_top_on_the_structures_mesh": 0.0, "parting_Si2–H4_Å": 1.79, "bonded": "Si to 1 Si and 2 Ta; H to 1 Ta (×2)"}, "after": {"eV_against_the_top_on_the_structures_mesh": -0.27, "parting_Si2–H4_Å": 2.8, "bonded": "Si to 1 Si and 2 Ta; H to 1 Ta; H to 1 Si and 1 Ta"}}, "at_the_top": {"bonds_to_the_slab_Å": {"Si2–Ta(s)": [2.61, 2.71], "Si2–Si(s)": [2.65], "H3–Ta(s)": [1.93], "H4–Ta(s)": [1.88]}, "own_bonds_Å": {"I1–Si2": 2.55, "Si2–H3": 1.68, "Si2–H4": 1.79, "Si2–I5": 2.56}, "bader_charge_e": -0.66, "bader_charges_e": {"I1": -0.4, "Si2": 1.15, "H3": -0.57, "H4": -0.45, "I5": -0.4}, "work_function_eV": {"clean": 4.94, "with_it": 4.92}, "d_band_centre_of_the_bonded_atoms_when_clean_eV": 0.62, "largest_move_of_a_slab_atom_Å": 0.16, "wavenumbers_cm-1": "21 27 32 67 74 110 168 291 347 476 525 731 1205 1359 1493", "structure_Å": "I1 0.00 0.00 3.05; Si2 -1.42 -1.06 1.22; H3 -0.43 -2.41 1.25; H4 -2.00 0.56 0.73; I5 -3.38 -1.76 2.70; Ta(s) -1.68 0.15 -1.08; Ta(s) -0.34 -2.70 -0.65; Si(s) 0.79 -0.26 -0.02"}}, "notes": ["Another path has a saddle in rev-vdW-DF2, at +0.51 eV from this top.", "In RPBE the top lies below the reactants or the products, so the barrier is only the rise to the higher of those."], "doubts": ["Some of these results are doubtful; see the notes after them."], "notes_on_the_results": {"doubts": ["On PET-MAD the molecule broke as it landed in 26 of 112 tries, so it probably also has a faster way to split than this one."]}, "run_times": ["a search for a fragment's poses with the learned potential PET-MAD (92 atoms): 1,098 s on 16 vCPUs (AMD EPYC).", "a search for a step's saddles with the learned potential PET-MAD (92 atoms): 696 s on 16 vCPUs (AMD EPYC).", "rev-vdW-DF2 search for a saddle and its ends in our DFT code, with the learned potential PET-MAD choosing the steps (92 atoms): 1,595 s on 16 vCPUs (AMD EPYC).", "rev-vdW-DF2 relaxation of a slab in our DFT code (87 atoms): 36 s on 16 vCPUs (AMD EPYC).", "rev-vdW-DF2 single point on a slab in our DFT code, with a search for lower electronic states, 3 runs (87 to 92 atoms): 24 to 462 s each on 16 vCPUs (AMD EPYC).", "r²SCAN+rVV10 single point on a slab in our DFT code, with a search for lower electronic states, 2 runs (87 to 92 atoms): 135 to 274 s each on 16 vCPUs (AMD EPYC).", "optB88-vdW single point on a slab in our DFT code, with a search for lower electronic states, 2 runs (87 to 92 atoms): 43 to 73 s each on 16 vCPUs (AMD EPYC).", "RPBE single point on a slab in our DFT code, with a search for lower electronic states, 2 runs (87 to 92 atoms): 48 to 73 s each on 16 vCPUs (AMD EPYC).", "searches for saddles and their ends with a learned potential, and not DFT (92 atoms): 19 s on one shared H100.", "rev-vdW-DF2 force constants of an adsorbate by finite differences in our DFT code (92 atoms): 707 s on 16 vCPUs (AMD EPYC)."]}